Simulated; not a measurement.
{"formula": "Sn4SbSeS2", "space_group": "P2/m", "property": "relaxed structure and formation energy", "method": {"name": "r²SCAN+rVV10", "program": "dft"}, "notes": ["A learned potential took the relaxation's first steps, and DFT finished it. No distortion of lower symmetry was looked for, except any that an order of spins or orbitals brings, so the crystal may be unstable against one.", "The values with spin–orbit coupling rest on a further run, with no atom moved. All the others leave it out.", "The hull is built from a list of measured and predicted phases of these elements, in the same method. Most of those were relaxed by a learned potential and then loosely by DFT, which in a few left the potential's cell as it was.", "The states at the Fermi level are averaged over about 0.1 eV.", "A label such as Sn1 counts that element's sites, in the structure's order.", "Our list of phases has no other structure of this formula, so none was compared."], "values": {"formation_energy_eV_per_atom": -0.274, "energy_above_hull_meV_per_atom": 110, "cohesive_energy_eV_per_atom": 3.46, "band_gap_eV": 0.0, "states_at_fermi_level_per_eV_per_atom": 0.34, "unenhanced_sommerfeld_coefficient_mJ_per_K2_per_mol_of_atoms": 0.8, "density_g_per_cm3": 5.99, "volume_Å3_per_atom": 25.64, "magnetic_order": "none", "formation_energy_with_spin_orbit_eV_per_atom": -0.266, "band_gap_with_spin_orbit_eV": 0.0, "states_at_fermi_level_with_spin_orbit_per_eV_per_atom": 0.34, "dimensions_of_bonding": 3, "is_polar": false, "nearest_neighbours_Å": {"Sn–S": 2.89, "Sn–Se": 2.98, "Sn–Sb": 3.0}, "neighbours": {"Sn1": "3 S (1 at 2.90 and 2 at 2.91 Å), 2 Se at 2.98 Å and 1 Sb at 3.01 Å", "Sn2": "3 S (2 at 2.89 and 1 at 2.92 Å), 2 Sb at 3.00 Å and 1 Se at 3.00 Å [SnS₃Se, with angles of 90, 92, 93 and 177°]", "Sb": "6 Sn (4 at 3.00 and 2 at 3.01 Å) [octahedron]", "Se": "6 Sn (4 at 2.98 and 2 at 3.00 Å)", "S1": "6 Sn (4 at 2.91 and 2 at 2.92 Å)", "S2": "6 Sn (4 at 2.89 and 2 at 2.90 Å)"}, "shortest_distances_of_other_pairs_Å": {"Sn–Sn": 4.0}, "lowest_mixture_of_other_formulas": [{"formula": "SnS", "space_group": "Pnma", "share_of_atoms": 0.5, "formation_energy_eV_per_atom": -0.522, "structure_is_from": "the Materials Project"}, {"formula": "SnSe", "space_group": "Pnma", "share_of_atoms": 0.25, "formation_energy_eV_per_atom": -0.478, "structure_is_from": "the Materials Project"}, {"formula": "SnSb", "space_group": "C2/m", "share_of_atoms": 0.25, "formation_energy_eV_per_atom": -0.014, "structure_is_by_analogy": true}], "energy_above_that_mixture_meV_per_atom": 110}, "structure": {"cell": {"a": 7.183, "b": 4.189, "c": 7.254, "beta": 110.03}, "sites": [["Sn", "2m", 0.2614, 0, 0.7523], ["Sn", "2n", 0.2623, 0.5, 0.2551], ["Sb", "1a", 0, 0, 0], ["Se", "1f", 0, 0.5, 0.5], ["S", "1e", 0.5, 0.5, 0], ["S", "1g", 0.5, 0, 0.5]], "relaxed_in": "r²SCAN+rVV10", "before_relaxation": {"source": "a calculated one from the Alexandria database", "space_group": "P2/m", "cell": {"a": 7.289, "b": 4.22, "c": 7.331, "beta": 109.61}, "sites": [["Sn", "2m", 0.2626, 0, 0.7514], ["Sn", "2n", 0.2613, 0.5, 0.254], ["Sb", "1a", 0, 0, 0], ["Se", "1f", 0, 0.5, 0.5], ["S", "1e", 0.5, 0.5, 0], ["S", "1g", 0.5, 0, 0.5]]}}, "notes_on_the_results": {"notes": ["Through its 2 Se and 3 S, Sn1 shares edges with 8 Sn, and corners with 9 Sn (Sn–S/Se–Sn 92 to 180°). Through its 1 Se and 3 S, Sn2 shares edges with 5 Sn, and corners with 10 Sn (Sn–S/Se–Sn 92 to 180°). That count leaves out Sb.", "The formation energy is relative to grey Sn, rhombohedral Sb, trigonal Se and orthorhombic S₈.", "No moments survive from a start with parallel spins."], "on_the_method": {"known_error": "On compounds with a large volume per atom in our tests, it missed measured formation enthalpies by 0.06 eV per atom and volumes by 1.7% on average. Its competing phases and elements may have used any of our builds. Put on one zero, their energies agreed within 0.13 meV per atom in nine of ten, but about one magnetic run in fifty ended in another state."}}, "run_times": {"relaxation_and_ground_state": ["The learned potential PET-MAD, first guess at the structure, which DFT may not use (8 atoms): 14 s on 4 vCPUs (AMD EPYC).", "r²SCAN+rVV10 single point, 2 runs (8 atoms): 10 s (144 k-points, light settings) and 11 s (48 k-points, spin-polarised) on 4 vCPUs.", "r²SCAN+rVV10 single point (8 atoms, 144 k-points, spin-polarised, light settings): 7 s on 16 vCPUs (AMD EPYC).", "r²SCAN+rVV10 relaxation, 2 runs (8 atoms): 15 s (200 k-points, 6 steps) and 15 s (420 k-points, 5 steps) on 16 vCPUs (AMD EPYC).", "r²SCAN+rVV10 single point with band energies (8 atoms, 240 k-points, bands at 324 k-points): 14 s on 16 vCPUs (AMD EPYC).", "r²SCAN+rVV10 single point with density of states (8 atoms, 96 k-points, 768-point k-mesh for the density of states): 12 s on 16 vCPUs (AMD EPYC).", "r²SCAN+rVV10+SOC single point with density of states (8 atoms, 96 k-points, 768-point k-mesh for the density of states): 32 s on 16 vCPUs (AMD EPYC).", "Together these used 28 vCPU-minutes."]}}